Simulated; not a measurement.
{"formula": "Ni3FeSe4", "space_group": "P-43m", "property": "infrared spectrum", "method": {"name": "r²SCAN+U (U = 2.5 eV on Fe and 2.4 eV on Ni), from the harmonic vibrations at Γ and the Born charges, with those charges from Berry phases, and with the electronic permittivity in HSE06", "program": "dft", "known_error": "In our tests of r²SCAN on 200 measured infrared and Raman lines of 41 crystals, half of the frequencies were within 1.6% and nine in ten within 7%, soft ones worst, but no intensity was compared with a measurement; none of those tests was on a magnet or was in r²SCAN+U."}, "notes": ["By symmetry, the optical modes are 21A, seen in both Raman and infrared spectra.", "Only a few kinds of bond are examined in naming a mode's motion, so it may also stretch others.", "The lines are at their harmonic, transverse frequencies. Stability away from Γ wasn't calculated. Intensities are areas, averaged over directions and for a mole of the formula as it's written. A relative one has the largest as 100. Only the main shares of the kinetic energy are given.", "HSE06, or a U, can also open a gap in a crystal that is really a metal, and an insulator's response then doesn't apply to it.", "The remaining notes are on the crystal's structure and ground state.", "Without a U, r²SCAN can turn an insulating sulfide or selenide with moments into a metal, as r²SCAN did GaV₄S₈ in our tests, though most such metals had no gap in HSE06 either.", "r²SCAN can give a metal moments that are too large, or that the real one lacks, and can choose the wrong order."], "caution": "Some of these results are doubtful; see the notes after them.", "structure": {"cell": {"a": 5.376}, "sites": [["Ni", "3c", 0, 0.5, 0.5], ["Fe", "1b", 0.5, 0.5, 0.5], ["Se", "4e", 0.2481, 0.2481, 0.2481]], "relaxed_in": "r²SCAN", "starting_structure": "a calculated one from the Open Quantum Materials Database"}, "values": {"infrared_active_lines": 21, "strongest_line_cm-1": null}, "ground_state": {"method": "r²SCAN", "program": "dft", "energy_above_hull_meV_per_atom": 37, "magnetic_order": "ferrimagnetic"}, "notes_on_the_results": {"notes": ["Those differ slightly, which adds to the error of any difference between the runs, and can by itself fail a check.", "In r²SCAN the gap is under 0.3 eV, so the crystal was relaxed again in r²SCAN+U, with a U of 2.5 eV on Fe and 2.4 eV on Ni. These results are for that crystal, and the structure that is given is the one from which it began. The new cell is 13.8% larger, with the space group P1, and its gap on the k-mesh is 0.36 eV. Any axes, sites and symmetries in these results are that group's. In our tests HSE06's electronic permittivity was 5% below the measured one in MnO, and 7 to 25% below PBEsol+U's in four oxides. In r²SCAN+U the gap is only 0.29 eV, under the 0.3 eV that we ask of an infrared spectrum. So the spectrum's numbers are only as calculated, and none but the number of lines counts as a value.", "The Born charges, as means over directions and each element's atoms, are 0.80 for Ni, 1.39 for Fe and −0.94 for Se. A line's dipole needn't follow from the mean Born charges, since their principal values run from −0.38 to 2.59 for Ni and from −1.51 to −0.19 for Se. A flat surface's strongest phonon polariton, at which the permittivity is −1, lies at 238 cm⁻¹.", "In r²SCAN+U the crystal relaxed again into space group P1, with a volume 14% larger than the given structure's. So the given structure's own values may differ.", "The crystal has no gap in r²SCAN, and a separate run found one of 0.05 eV in HSE06. That gap is from a start with the d or f orbitals filled another way, which ends 35 meV per atom below the usual start, with no atom moved. A run from such a start needn't keep the magnetic order."]}, "run_times": {"this_property": ["r²SCAN+U single point, 9 runs (8 atoms, spin-polarised): from 10 s to 43 s (both of those: 54 k-points) on 4 vCPUs, summing to 3.1 min.", "r²SCAN+U single point (8 atoms, 256 k-points, spin-polarised): 17 s on 16 vCPUs (AMD EPYC).", "r²SCAN+U search for the lowest filling of the orbitals, 3 runs (8 atoms, spin-polarised, light settings): from 17 s (16 k-points) to 7.6 min (3×3×3 k-mesh) on 4 vCPUs (Intel Xeon), summing to 9.6 min.", "r²SCAN+U relaxation (8 atoms, 256 k-points, spin-polarised, 7 steps): 47 s on 4 vCPUs (AMD EPYC).", "r²SCAN+U relaxation, 4 runs (8 atoms, spin-polarised): from 9 s (256 k-points, 2 steps) to 67 s (108 k-points, 8 steps) on 16 vCPUs, summing to 2.3 min.", "r²SCAN+U single point (8 atoms, 54 k-points, spin-polarised): 2.3 min on 4 vCPUs (AMD EPYC).", "r²SCAN+U single point with band energies, 3 runs (8 atoms, 224 k-points, spin-polarised): from 23 s (bands at 15 k-points) to 37 s (bands at 74 k-points) on 16 vCPUs, summing to 94 s.", "r²SCAN+U finite-difference Γ-point phonons with their ground state (8 atoms, 224 k-points, spin-polarised): 26 min on 16 vCPUs (Intel Xeon).", "r²SCAN+U single point with Berry-phase polarisation, 49 runs (8 atoms, 7×7×7 k-mesh, spin-polarised): 28 s to 2.0 min each on 16 vCPUs, summing to 45 min.", "HSE06 single point (8 atoms, 48 k-points, spin-polarised): 14 min on 16 vCPUs (Intel Xeon).", "HSE06 DFPT permittivity and Born charges with their ground state (8 atoms, 48 k-points, further k-points of its own for the field's response, spin-polarised): 20 min on 32 vCPUs (Intel Xeon).", "Together these used 35 vCPU-hours."]}}